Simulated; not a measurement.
{"formula": "W2MoSe2S4", "space_group": "P3m1", "property": "infrared spectrum", "method": {"name": "r²SCAN+rVV10, from the harmonic vibrations at Γ and the Born charges, with the response to a field in r²SCAN", "program": "dft", "known_error": "In our tests of r²SCAN on 200 measured infrared and Raman lines of 41 crystals, half of the frequencies were within 1.6% and nine in ten within 7%, soft ones worst, but no intensity was compared with a measurement."}, "notes": ["By symmetry, the optical modes are 8A1 + 8E, seen in both Raman and infrared spectra.", "Only a few kinds of bond are examined in naming a mode's motion, so it may also stretch others.", "The lines are at their harmonic, transverse frequencies. Stability away from Γ wasn't calculated. Intensities are areas, averaged over directions and for a mole of the formula as it's written. A relative one has the largest as 100. Brackets give the direction of the field that is absorbed. Only the main shares of the kinetic energy are given.", "The values leave out spin–orbit coupling."], "caution": "Some of these results are doubtful; see the notes after them.", "structure": {"cell": {"a": 3.21, "c": 19.653}, "sites": [["W", "1a", 0, 0, 0], ["W", "1b", "1/3", "2/3", 0.3163], ["Mo", "1a", 0, 0, 0.6433], ["Se", "1b", "1/3", "2/3", 0.5572], ["Se", "1b", "1/3", "2/3", 0.7293], ["S", "1a", 0, 0, 0.2375], ["S", "1a", 0, 0, 0.3951], ["S", "1b", "1/3", "2/3", 0.0788], ["S", "1b", "1/3", "2/3", 0.9212]], "relaxed_in": "r²SCAN+rVV10", "starting_structure": "a calculated one from the Alexandria database"}, "values": {"infrared_active_lines": 16, "strongest_line_cm-1": 294, "its_intensity_km_per_mol": 96.6, "total_intensity_km_per_mol": 116, "highest_polar_longitudinal_frequency_cm-1": 435, "lines": [{"frequency_cm-1": 4, "symmetry": "E (⊥ c)", "relative_intensity": 0, "raman_active": true, "kinetic_energy": "W 38%, Se 31%, Mo 18%"}, {"frequency_cm-1": 21, "symmetry": "E (⊥ c)", "relative_intensity": 0, "raman_active": true, "kinetic_energy": "W 62%, S 21%"}, {"frequency_cm-1": 33, "symmetry": "A1 (∥ c)", "relative_intensity": 0, "raman_active": true, "kinetic_energy": "W 37%, Se 31%, Mo 19%"}, {"frequency_cm-1": 37, "symmetry": "A1 (∥ c)", "relative_intensity": 0, "raman_active": true, "kinetic_energy": "W 63%, S 21%"}, {"frequency_cm-1": 172, "symmetry": "E (⊥ c)", "relative_intensity": 0, "raman_active": true, "kinetic_energy": "Se 100%"}, {"frequency_cm-1": 247, "symmetry": "A1 (∥ c)", "relative_intensity": 0, "raman_active": true, "kinetic_energy": "Se 100%", "motion": "stretches Mo–Se"}, {"frequency_cm-1": 292, "symmetry": "E (⊥ c)", "relative_intensity": 0, "raman_active": true, "kinetic_energy": "S 100%", "motion": "stretches W–S"}, {"frequency_cm-1": 293, "symmetry": "E (⊥ c)", "relative_intensity": 0, "raman_active": true, "kinetic_energy": "S 100%", "motion": "stretches W–S"}, {"frequency_cm-1": 294, "symmetry": "E (⊥ c)", "relative_intensity": 100, "raman_active": true, "kinetic_energy": "Mo 62%, Se 38%", "motion": "stretches Mo–Se"}, {"frequency_cm-1": 350, "symmetry": "E (⊥ c)", "relative_intensity": 12, "raman_active": true, "kinetic_energy": "S 74%, W 26%", "motion": "stretches W–S"}, {"frequency_cm-1": 350, "symmetry": "E (⊥ c)", "relative_intensity": 0, "raman_active": true, "kinetic_energy": "S 74%, W 26%", "motion": "stretches W–S"}, {"frequency_cm-1": 362, "symmetry": "A1 (∥ c)", "relative_intensity": 4, "raman_active": true, "kinetic_energy": "Mo 62%, Se 38%", "motion": "stretches Mo–Se"}, {"frequency_cm-1": 420, "symmetry": "A1 (∥ c)", "relative_intensity": 0, "raman_active": true, "kinetic_energy": "S 100%", "motion": "stretches W–S"}, {"frequency_cm-1": 422, "symmetry": "A1 (∥ c)", "relative_intensity": 0, "raman_active": true, "kinetic_energy": "S 100%", "motion": "stretches W–S"}, {"frequency_cm-1": 432, "symmetry": "A1 (∥ c)", "relative_intensity": 4, "raman_active": true, "kinetic_energy": "S 75%, W 25%", "motion": "stretches W–S"}, {"frequency_cm-1": 435, "symmetry": "A1 (∥ c)", "relative_intensity": 0, "raman_active": true, "kinetic_energy": "S 75%, W 25%", "motion": "stretches W–S"}]}, "ground_state": {"method": "r²SCAN+rVV10", "program": "dft", "energy_above_hull_meV_per_atom": 20, "magnetic_order": "none"}, "notes_on_the_results": {"notes": ["The Born charges, as means over directions and each element's atoms, are −0.35 for W, −1.31 for Mo, 0.65 for Se and 0.18 for S. A line's dipole needn't follow from the mean Born charges, since their principal values run from −1.73 to −0.47 for Mo and from 0.22 to 0.86 for Se.", "The lowest vibration at Γ, at 4 cm⁻¹, is too near zero to tell whether the crystal would distort.", "In this method a strain lowers the structure's energy, so it is mechanically unstable, and these values are for it undistorted.", "The remaining notes are on the crystal's structure and ground state.", "At its size, the gap in r²SCAN+rVV10 is typically 20 to 40% too narrow, by our tests, and can be under half the real one."]}, "run_times": {"this_property": ["r²SCAN+rVV10 finite-difference Γ-point phonons with their ground state (9 atoms, 200 k-points): 2.7 min on 16 vCPUs (Intel Xeon).", "r²SCAN DFPT permittivity and Born charges with their ground state (9 atoms, 200 k-points, further k-points of its own for the field's response): 23 s on 16 vCPUs (Intel Xeon).", "Together these used 49 vCPU-minutes."]}}